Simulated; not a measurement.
{"formula": "C22H18CuN2O18Yb2", "space_group": "P-1", "property": "band gap", "method": {"name": "HSE06, without phonons or spin–orbit coupling", "program": "dft", "known_error": "In our tests on 44 magnetic insulators of 3d metals, HSE06 missed the measured gap, mostly an edge of absorption, by 0.7 eV on average, and was usually too wide."}, "notes": ["Excitations within a partly filled d shell can absorb light far below this gap.", "Spin–orbit coupling, which is left out, splits a partly filled f shell, and may change this gap markedly.", "Coordinates of k are in the reciprocal axes of the conventional cell.", "The remaining notes are on the crystal's structure and ground state.", "r²SCAN binds trivalent Yb too weakly, by about 0.6 eV for each Yb atom beyond its usual error, and divalent YbCl₂ by 0.4, in our tests against measurement. It also puts Yb's filled 4f levels too high, which narrows the gap of a compound of divalent Yb or closes it. r²SCAN binds monovalent Cu in oxides too weakly against divalent Cu and the metal, by about 0.1 eV for each Cu atom in our test against measurement. So it makes Cu₂O unstable against CuO and Cu, though the real one is stable.", "r²SCAN+rVV10 can choose the wrong magnetic order, or give one to a crystal that really has none."], "caution": "The crystal's structure or ground state is in some doubt; see the notes after the results.", "values": {"band_gap_eV": 3.89, "gap_type": "direct", "valence_top_at": "zone-boundary point k = (0.5, 0, −0.5)", "conduction_bottom_at": "zone-boundary point k = (0.5, 0, −0.5)", "least_direct_gap_eV": 3.89, "band_gap_with_spin_orbit_eV": null}, "structure": {"cell": {"a": 6.455, "b": 7.861, "c": 12.916, "alpha": 102.68, "beta": 91.3, "gamma": 101.46}, "sites": [["N", "2i", 0.2137, 0.8899, 0.0498], ["H", "2i", 0.0037, 0.9465, 0.3666], ["H", "2i", 0.0767, 0.6302, 0.9799], ["H", "2i", 0.1023, 0.2244, 0.2963], ["H", "2i", 0.146, 0.8279, 0.2723], ["H", "2i", 0.1523, 0.3027, 0.4207], ["H", "2i", 0.2153, 0.8893, 0.5162], ["H", "2i", 0.3793, 0.9942, 0.4295], ["H", "2i", 0.3597, 0.5101, 0.0601], ["H", "2i", 0.3326, 0.2753, 0.8348], ["Yb", "2i", 0.4302, 0.5748, 0.6497], ["Cu", "1a", 0, 0, 0], ["C", "2i", 0.0875, 0.8362, 0.3513], ["C", "2i", 0.0731, 0.3313, 0.6496], ["C", "2i", 0.209, 0.7159, 0.0312], ["C", "2i", 0.2694, 0.8722, 0.436], ["C", "2i", 0.2739, 0.9205, 0.7757], ["C", "2i", 0.3522, 0.1974, 0.1179], ["C", "2i", 0.369, 0.6521, 0.0737], ["C", "2i", 0.3726, 0.0087, 0.1114], ["C", "2i", 0.3873, 0.7226, 0.4155], ["C", "2i", 0.4591, 0.045, 0.8447], ["C", "2i", 0.4618, 0.2277, 0.8663], ["O", "2i", 0.0932, 0.926, 0.8058], ["O", "2i", 0.1301, 0.3694, 0.5619], ["O", "2i", 0.1587, 0.4308, 0.7363], ["O", "2i", 0.2028, 0.2188, 0.0598], ["O", "2i", 0.2152, 0.2882, 0.3518], ["O", "2i", 0.3125, 0.8271, 0.6877], ["O", "2i", 0.4422, 0.6686, 0.3234], ["O", "2i", 0.43, 0.6464, 0.4885], ["O", "2i", 0.481, 0.3243, 0.1752]], "relaxed_in": "r²SCAN+rVV10", "starting_structure": "a measured one from the Crystallography Open Database"}, "ground_state": {"method": "r²SCAN+rVV10", "program": "dft", "energy_above_hull_meV_per_atom": 155, "band_gap_eV": 0.27, "band_gap_with_spin_orbit_eV": 0.3, "magnetic_order": "ferrimagnetic", "kind_of_order_is_decided_in_this_method": false}, "notes_on_the_results": {"notes": ["Both edges belong to the minority spin.", "The conduction bands are as low at Γ, to within 0.01 eV.", "HSE06 with spin–orbit coupling isn't set up here for magnets. The change that the coupling makes in r²SCAN+rVV10 would leave a gap of 3.91 eV, but what it does to this partly filled shell there needn't hold in HSE06.", "The remaining notes are on the crystal's structure and ground state.", "The magnetic order is undecided, since the lowest states are too close to rank with confidence.", "The ground state's band edges weren't searched for again with spin–orbit coupling, so its gap with that may be too wide."]}, "run_times": {"this_property": ["HSE06 single point with band energies (63 atoms, 18 k-points, bands at 7 k-points, spin-polarised): 56 min on 32 vCPUs (AMD EPYC)."]}}